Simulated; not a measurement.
{"formula": "ZrTi2Pd8", "space_group": "C2/m", "property": "optical response and colour of a metal", "method": {"name": "r²SCAN", "program": "dft", "known_error": "In our tests on 21 metals, its reflectance near 633 nm missed the measured one by 4 percentage points in the median, but by 19 to 28 in copper, TiN and AuAl₂, and in an earlier test by 38 in VN."}, "notes": ["The spectrum is that of independent particles, without local fields or spin–orbit coupling. The free electrons' damping isn't calculated, but taken as 0.1 eV. The transitions between bands are smeared by 0.1 eV, and their lifetimes, which would smooth peaks and dips, are left out.", "A reflectance is a flat surface's at normal incidence, and the colour is that of its mirror reflection in daylight. They and ε are means over polarisations. The film is free-standing and has that mean ε, and the sunlight is AM1.5G. The sphere is far smaller than the wavelength, and a value for a range is a mean over photon energy.", "The lowest plasmon is taken as the first energy at which ε₁ rises through zero with an ε₂ under 2, or under 5 if that zero is sharp. The strongest peak of energy loss can lie far higher. Over 8 eV ε₁ often grazes zero, so the plasmon can be many eV wide, and another zero could have counted. Its energy hasn't been tested against measurement."], "structure": {"cell": {"a": 14.079, "b": 3.973, "c": 6.442, "beta": 108.97}, "sites": [["Zr", "2a", 0, 0, 0], ["Ti", "4i", 0.2809, 0, 0.3376], ["Pd", "4i", 0.106, 0, 0.4598], ["Pd", "4i", 0.1807, 0, 0.9152], ["Pd", "4i", 0.3524, 0, 0.7968], ["Pd", "4i", 0.4586, 0, 0.2743]], "relaxed_in": "r²SCAN", "starting_structure": "a calculated one from the Alexandria database"}, "values": {"unscreened_plasma_energy_of_free_electrons_eV": 2.88, "least_unscreened_plasma_energy_over_polarisations_eV": 2.59, "polarisation_of_plasmon_and_onset": "in the direction in which the crystal conducts best", "lowest_plasmon_eV": 9.74, "interband_onset_eV": null, "reflectance_percent": {"450 nm": 53, "550 nm": 53, "633 nm": 53, "650 nm": 53}, "permittivity_at_633_nm": {"ε1": 9.5, "ε2": 26}, "interband_ε2": {"0.5 eV": 64, "0.75 eV": 45, "1 eV": 34, "1.25 eV": 27, "1.5 eV": 23, "2 eV": 26, "3 eV": 22, "5 eV": 8.3}, "colour_CIELAB": {"L*": 78, "a*": 1, "b*": 1, "C*": 1}, "sunlight_absorbed_by_an_opaque_piece_percent": 44, "daylight_through_a_10_nm_film_percent": 18, "width_of_hyperbolic_range_eV": 0.0, "absorption_of_a_small_sphere_in_water_um2_per_um3": {"400 to 700 nm": 9.8, "700 to 1350 nm": 4.7}, "mean_interband_ε2_from_800_to_2500_nm": 36}, "ground_state": {"method": "r²SCAN", "program": "dft", "energy_above_hull_meV_per_atom": 65, "magnetic_order": "none"}, "notes_on_the_results": {"notes": ["The free electrons' plasma energy is 2.88 eV (3.0 along b, 3.0 at 5° from a and 2.6 nearly perpendicular to the ab plane). The plasmon is given for light polarised in the direction in which the crystal conducts best. That polarisation's ε₁ first rises through zero at 0.80 eV, but with an ε₂ of 38 that is too damped to count as a plasmon. The lowest zero that is sharp, or has little loss, is the plasmon at 9.74 eV.", "For light polarised in the direction in which the crystal conducts best, the ε₂ of the transitions between bands is already over 1 at 0.3 eV, the lowest energy that is looked at, so no onset is given. A clear window, in which it stays under 1 just above the plasmon, is looked for only where the plasmon lies under 5 eV.", "At 633 nm, depending on the polarisation, the reflectance runs from 51 to 55%, a contrast of 4 points.", "The absorption of a small sphere of it in water has no strong, clear peak between 0.5 and 5 eV, but rises to 58 μm² per μm³ by 5 eV. The sphere's plasmon needs ε₁ near −3.5 and a small ε₂.", "From 0.3 eV, the lowest energy that is looked at, to 1.13 eV, ε₁ is negative for one polarisation and positive for another, and that is the widest of several such stretches. But to count as hyperbolic it has to be larger in size than ε₂ in both, and no such range is 0.05 eV wide. Within that stretch it comes nearest at 0.44 eV, where ε is −31 + 69i along b and 19 + 80i at 36° from c."]}, "run_times": {"this_property": ["r²SCAN single point with independent-particle optics (11 atoms, 432 k-points, 198 bands, k·p interpolation between the k-points): 2.1 min on 16 vCPUs (Intel Xeon)."]}}